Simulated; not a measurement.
{"step": "Hf(NH)F2* → HfF2* + NH*", "face": "HfN(100)", "about": "Part of a network of reactions for the thermal atomic layer deposition of HfN on itself. The slab was cut from the crystal at rev-vdW-DF2's lattice (a = 4.529 Å), and is 6.9 Å thick, with its lowest 50% of atoms held and Hf and N outermost. In rev-vdW-DF2 it had the lowest surface energy of 6 endings with the film's own formula, of 6 low-index faces that aren't polar, each in its smallest cell. In rev-vdW-DF2's tests of this slab with Cl, CO and an adatom, a finer k-mesh than the energies' moved an energy of adsorption by up to 0.02 eV (1.1%), a wider cell (where the site was the same) by 0.01 eV (0.6%), and more held layers by 0.07 eV (3.0%), where the percentages are of those energies' mean size. Its low work function can bring the program's warning of density in the vacuum, but 7.5 Å more vacuum moved the energies of NH₃, NH₂ and Br by at most 0.001 eV (0.1% of their binding). Vibrations are taken on a rigid slab, so by the reduced mass the stretch of a bond to one of its N, other than H's, can be a quarter or more too low.", "method": "Plane-wave PAW DFT in our DFT code. rev-vdW-DF2 made the structures and vibrations, from starts that learned potentials proposed, and r²SCAN+rVV10, optB88-vdW and RPBE are single points on those structures. optB88-vdW is close kin to rev-vdW-DF2, so their agreement shows little, and RPBE has no dispersion, so it binds large fragments too weakly. A star marks what is adsorbed. Each fragment is alone in its cell on a clean face, where a film that grows is crowded and rough. Energies are electronic, with no zero-point energy unless they say so. The slab is Hf40N40, with its lowest 40 atoms held, in a cell of 1.03 nm² by 25 Å, with a dipole correction. Its k-mesh is 2×2 shifted for structures and 3×3 for energies, which are extrapolated from a Gaussian smearing of 0.2 eV. Each energy had a search for lower electronic states. rev-vdW-DF2's also tested for a magnet, and the other methods have spin only where it found one. Wavenumbers are with the slab held still, so by the reduced mass the stretch of a bond to one of its atoms is too low, by up to about half where that atom is much the lighter. Reactants and products are each at their lowest found, and apart, from runs that aren't among those timed here. Atoms count as bonded within 1.22 times the sum of their covalent radii plus 0.1 Å, and hollows of different stacking aren't told apart.", "search": "The learned potential PET-MAD began 18 scans and 40 guesses with the bonds half made, and refined the lowest, which it also tried at 24 other places. Another learned potential climbed from 32 copies of the lowest tops. DFT tried 3 of the lowest paths, and a lower one may exist. Moves between sites and conformers are taken to be faster than the step. One calculator jumped between all these structures, which is the likely cause of any warning on its trajectory's energy.", "known_errors": ["Against 15 barriers of small molecules on Ru, Rh, Ir and NiAl, derived from measurements (three are those of functionals that match molecular beams, one of them RPBE), the mean absolute error was 0.41 eV (46% of the mean size) in rev-vdW-DF2, 0.50 (55%) in r²SCAN+rVV10, 0.35 (39%) in optB88-vdW and 0.16 (18%) in RPBE. On average rev-vdW-DF2 put the 7 from the gas 0.56 eV (77%) too low, the 5 splittings on the surface 0.29 eV (31%) too low and the 3 recombinations 0.28 eV (22%) too high. In rev-vdW-DF2, 29 differences between them of over 0.2 eV (0.87 on average) were 58% off, and 86% had the right sign. So rev-vdW-DF2 missed our pass mark (0.2 eV and 25%, with differences under 50% off and 85% right in sign). RPBE met it. Trends between faces are barely tested. No measured case had a halogen, a precursor or a large ligand, or was on Mo or a silicide.", "In all 26 whole reactions that were checked against tabulated enthalpies (of metal halides, carbonyls and RuO₄), all four methods put the way from the gaseous precursor to the film too far uphill, by a mean 1.6 to 1.9 eV a molecule (47% to 57% of the mean size). Their spread doesn't show this error, and how it's shared among the steps is unknown.", "A random 162 steps were searched again on PET-MAD alone, about three times as hard and from another seed. In rev-vdW-DF2 its top was over 0.1 eV lower (about 14% of a typical barrier) in 24, and that much higher in 11. Only 10 of the lower ones were converged saddles that lead to the products, and those were at most 0.5 eV lower.", "As a test of the program alone, VASP made r²SCAN+rVV10 single points on the same structures for 1099 steps of smaller fragments without spin. Its barriers differed from our DFT code's by a mean 0.004 eV (0.6% of their mean size), and by at most 0.03."], "outcome": "The top is a saddle that was converged on DFT's forces, with a negative curvature along its mode. DFT relaxations from its two sides gave the structures before and after it. Those could stop at 0.05 eV/Å, so either may be a shelf and no true minimum.", "top_above_the_reactants_eV": {"rev-vdW-DF2": 2.03, "r²SCAN+rVV10": 2.04, "optB88-vdW": 1.95, "RPBE": 2.24, "range": "0.29 eV, 14% of their mean size (0.09 eV without RPBE)"}, "reaction_energy_eV": {"rev-vdW-DF2": 1.44, "r²SCAN+rVV10": 1.37, "optB88-vdW": 1.33, "RPBE": 1.47, "range": "0.14 eV, 10% of their mean size (0.11 eV without RPBE)", "signs": "agree"}, "rates": {"about": "By transition-state theory, at kT/h over the highest in free energy of the top and the two sides, with no tunnelling, diffusion or count of equivalent paths. Where two fragments meet, a constant is per site, and is to be multiplied by both coverages. The adsorbate's atoms vibrate harmonically on a rigid slab, with imaginary modes and those under 50 cm⁻¹ raised to that, which understates the entropy of what is loosely bound.", "°C": [200, 300, 400], "forward": {"rev-vdW-DF2_zero_point_change_to_the_top_eV": -0.04, "rev-vdW-DF2_prefactor_over_the_top_at_300_°C_per_s": "3.1e+12", "log10_rate_constant_per_s": {"rev-vdW-DF2": [-8.8, -5.0, -2.4], "r²SCAN+rVV10": [-8.9, -5.1, -2.5], "optB88-vdW": [-8.0, -4.4, -1.8], "RPBE": [-11.0, -6.9, -3.9], "range": [3.0, 2.5, 2.1], "range_without_RPBE": [0.9, 0.7, 0.7]}}, "backward": {"rev-vdW-DF2_zero_point_change_to_the_top_eV": -0.03, "rev-vdW-DF2_prefactor_over_the_top_at_300_°C_per_s": "4.8e+12", "log10_rate_constant_per_s": {"rev-vdW-DF2": [6.7, 7.7, 8.5], "r²SCAN+rVV10": [5.8, 7.0, 7.9], "optB88-vdW": [6.4, 7.5, 8.3], "RPBE": [4.8, 6.2, 7.2], "range": [1.9, 1.5, 1.3], "range_without_RPBE": [0.9, 0.7, 0.6]}}}, "in_rev-vdW-DF2": {"apart": {"Hf(NH)F2*": "Hf to 4 Hf and 1 N; F to 1 Hf; N to 1 Hf", "HfF2*": "Hf to 4 Hf and 1 N; F to 1 Hf (×2)", "NH*": "N to 1 Hf"}, "along_the_path": {"before": {"eV_against_the_top_on_the_structures_mesh": -1.81, "parting_Hf1–N4_Å": 1.99, "bonded": "Hf to 4 Hf and 1 N; F to 1 Hf (×2); N to 1 Hf"}, "top": {"eV_against_the_top_on_the_structures_mesh": 0.0, "parting_Hf1–N4_Å": 3.46, "bonded": "Hf to 4 Hf and 1 N; F to 1 Hf (×2); N to 2 Hf"}, "after": {"eV_against_the_top_on_the_structures_mesh": -0.4, "parting_Hf1–N4_Å": 3.88, "bonded": "Hf to 4 Hf and 1 N; F to 1 Hf (×2); N to 2 Hf"}}, "at_the_top": {"bonds_to_the_slab_Å": {"Hf1–N(s)": [2.03], "Hf1–Hf(s)": [3.0, 3.15, 3.17, 3.2], "F2–Hf(s)": [2.27], "F3–Hf(s)": [2.25], "N4–Hf(s)": [1.95, 2.67]}, "own_bonds_Å": {"Hf1–F2": 2.04, "Hf1–F3": 2.05, "N4–H5": 1.02}, "bader_charge_e": -1.29, "bader_charges_e": {"Hf1": 1.34, "F2": -0.79, "F3": -0.79, "N4": -1.39, "H5": 0.34}, "work_function_eV": {"clean": 2.87, "with_it": 3.18}, "d_band_centre_of_the_bonded_atoms_when_clean_eV": 1.44, "largest_move_of_a_slab_atom_Å": 0.42, "wavenumbers_cm-1": "137i 72 87 139 147 160 163 235 255 260 439 451 573 653 3482", "structure_Å": "Hf1 0.00 0.00 2.06; F2 1.88 -0.79 2.20; F3 -1.78 1.02 2.16; N4 0.75 3.37 1.88; H5 0.57 3.69 2.83; Hf(s) -2.01 1.21 -0.07; Hf(s) -0.95 -1.94 -0.02; Hf(s) 1.12 2.39 0.24; Hf(s) 2.18 -0.85 -0.05; N(s) 0.11 0.24 0.04; Hf(s) 0.12 5.18 0.01"}}, "run_times": ["a search for a fragment's poses with the learned potential PET-MAD (85 atoms): 394 s on 16 vCPUs (AMD EPYC).", "a search for a step's saddles with the learned potential PET-MAD (85 atoms): 572 s on 16 vCPUs (Intel Xeon).", "rev-vdW-DF2 search for a saddle and its ends in our DFT code, with the learned potential PET-MAD choosing the steps, 2 runs (85 atoms): 713 to 1,119 s each on 16 vCPUs (AMD EPYC, Intel Xeon).", "rev-vdW-DF2 relaxation of a slab in our DFT code (80 atoms): 41 s on 16 vCPUs (AMD EPYC).", "rev-vdW-DF2 single point on a slab in our DFT code, with a search for lower electronic states, 3 runs (80 to 85 atoms): 50 to 641 s each on 16 vCPUs (AMD EPYC, Intel Xeon).", "r²SCAN+rVV10 single point on a slab in our DFT code, with a search for lower electronic states, 2 runs (80 to 85 atoms): 185 to 438 s each on 16 vCPUs (AMD EPYC).", "optB88-vdW single point on a slab in our DFT code, with a search for lower electronic states, 2 runs (80 to 85 atoms): 68 to 114 s each on 16 vCPUs (AMD EPYC).", "RPBE single point on a slab in our DFT code, with a search for lower electronic states, 2 runs (80 to 85 atoms): 60 to 90 s each on 16 vCPUs (AMD EPYC).", "searches for saddles and their ends with a learned potential, and not DFT (85 atoms): 15 s on one shared H100.", "rev-vdW-DF2 force constants of an adsorbate by finite differences in our DFT code (85 atoms): 666 s on 16 vCPUs (AMD EPYC)."]}